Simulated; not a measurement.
{"formula": "CaAu3Ge", "space_group": "P4/nmm", "property": "Mössbauer parameters", "of": {"nucleus": "197Au"}, "method": {"name": "r²SCAN", "program": "dft", "known_error": "Those of linear gold(I) were 11 to 38% too small, and those of square-planar gold(III) up to 1.9 mm/s off, most of all where the measured one is near zero."}, "notes": ["Spin–orbit coupling is left out, which can move the gradients at and beside Au. In our tests it moved some heavy elements' by next to nothing, and Bi's in Bi₂Se₃ by over half.", "The line was fitted to shifts from −1.47 to +2.45 mm/s, so one outside that range may be further off."], "caution": "The crystal's structure or ground state is in some doubt; see the notes after the results.", "values": {"sites": {"Au1": {"isomer_shift_mm_per_s": null, "quadrupole_splitting_mm_per_s": -1.98, "Vzz_1e21_V_per_m2": -18.7, "asymmetry": 0, "Vzz_axis": "along c (towards a neighbouring Ge)"}, "Au2": {"isomer_shift_mm_per_s": null, "quadrupole_splitting_mm_per_s": -1.76, "Vzz_1e21_V_per_m2": -16.2, "asymmetry": 0.36, "Vzz_axis": "towards a neighbouring Ge"}}}, "structure": {"origin_choice": 2, "cell": {"a": 6.056, "c": 5.715}, "sites": [["Ca", "2a", 0.75, 0.25, 0], ["Au", "2c", 0.25, 0.25, 0.1725], ["Au", "4e", 0, 0, 0.5], ["Ge", "2c", 0.25, 0.25, 0.7466]], "relaxed_in": "r²SCAN", "starting_structure": "a calculated one, made by putting other elements into a structure from the Materials Project or the Crystallography Open Database and relaxing it with the learned potential PET-OMat"}, "ground_state": {"method": "r²SCAN", "program": "dft", "energy_above_hull_meV_per_atom": 26, "magnetic_order": "none"}, "notes_on_the_results": {"notes": ["The parameters are for atoms at rest. Velocities are for the γ ray of 77.3 keV. The splitting has the sign of eQVzz, for the ground level's tabulated quadrupole moment Q of +547 mb (Stone, IAEA, INDC(NDS)-0833, 2021). A site's number counts its element's sites in the structure's order.", "At Au1 the isomer shift comes out as +3.80 mm/s.", "At Au2 the isomer shift comes out as +2.08 mm/s.", "By Löwdin's projections in the DFT code, Au1's d orbitals hold 9.68 electrons, and dxy + dx²−y² − (dxz + dyz)/2 − dz² is +0.08, with z along the axis of Vzz; Au2's d orbitals hold 9.69 electrons, and dxy + dx²−y² − (dxz + dyz)/2 − dz² is +0.12, with z along the axis of Vzz. These counts move charge from anions to cations, so they compare only between sites with like neighbours, and to about 0.03 electron. A positive imbalance makes Vzz more positive, but uneven p orbitals, which aren't counted, often outweigh it.", "The isomer shift is against a source in Pt, from the density at the nucleus by a straight line that is fitted to the measured shifts of 12 sites. It misses those by nearly a fifth of their range, so the shift isn't given as a value.", "The remaining notes are on the crystal's structure and ground state.", "Learned potentials relaxed some other structures of this formula and put them higher, and DFT didn't calculate them, so one may still be lower."]}, "run_times": {"this_property": ["r²SCAN single point with electric field gradients (10 atoms, 1,936 k-points): 64 s on 4 vCPUs (Intel Xeon).", "r²SCAN single point with electric field gradients on a coarser k-mesh as a check (10 atoms, 896 k-points): 1.7 min on 4 vCPUs (Intel Xeon).", "r²SCAN single point (10 atoms, 384 k-points): 32 s on 4 vCPUs (AMD EPYC).", "Together these used 13 vCPU-minutes."]}}